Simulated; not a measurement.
{"formula": "Ag2BiF5", "space_group": "Pnma", "property": "orbital make-up of the electronic states", "method": {"name": "r²SCAN, with Löwdin's projections of the states", "program": "our DFT code", "known_error": "In our tests on 61 crystals, our DFT code and VASP agreed within 0.05 eV on a centre and 1 point on a share nine times in ten, but another choice of orbitals often changes a share by 10 to 60% of itself, and typically moves a centre by 0.1 eV, or by 0.3 for an early metal's d and 0.7 for a metal's p."}, "notes": ["Our DFT code projects the states on free atoms' orbitals, made orthogonal by Löwdin's method, and our own script averages over energy, so counts and shares are approximate.", "A shell's centre is the mean energy of the middle 80% of its filled states, over all its element's atoms, and its marks are the means around their 10% and 90% points. Its count includes its share of the bonds, so a formally empty shell has one too.", "What a shell has below the lowest energy that is counted, as in the 2s bands of N, O and F, is left out, so its count can be short.", "Energies are from the valence-band top, and states are counted down to −12 eV, or −17 for Bi 6s. A shell may have gaps between its marks, so its centre is a mean and needn't be a level. Weight in a distant band can pull a mark far out, and the centre too.", "The shares of the highest filled and the lowest empty state are means over any states that are degenerate with them. Those within 0.3 eV can differ, since a flatter band nearby can outweigh that state.", "These states are calculated without spin–orbit coupling, which would split Bi 6p.", "The remaining notes are on the crystal's structure and ground state.", "r²SCAN puts Cu's and Ag's filled d levels too high, so such a compound's gap is typically 1 to 2 eV too narrow, and can close.", "With spin–orbit coupling a gap in r²SCAN is usually too narrow, so it needn't be nearer the real one than the gap without."], "caution": "Some of these results are doubtful; see the notes after them.", "values": {"filled_shells": {"Ag 4d": {"electrons_per_atom": 9.9, "centre_eV": -0.75, "lower_mark_eV": -2.4, "upper_mark_eV": -0.3}, "Bi 6s": {"electrons_per_atom": 1.9, "centre_eV": -8.11, "lower_mark_eV": -10.2, "upper_mark_eV": -1.3}, "Bi 6p": {"electrons_per_atom": 1.0, "centre_eV": -5.09, "lower_mark_eV": -5.6, "upper_mark_eV": -3.1}, "F 2p": {"electrons_per_atom": 5.7, "centre_eV": -3.76, "lower_mark_eV": -5.3, "upper_mark_eV": -1.7}}, "shares_within_0.3_eV_of_the_valence_band_top_percent": {"Ag 4d": 79, "F 2p": 20, "the rest": 1}, "shares_within_0.3_eV_of_the_conduction_band_bottom_percent": {"Bi 6p": 20, "F 2p": 13, "Bi 6s": 3, "Ag 4d": 1, "the rest": 63}, "shares_of_the_highest_filled_state_percent": {"Ag 4d": 76, "F 2p": 24}, "shares_of_the_lowest_empty_state_percent": {"F 2p": 9, "Bi 6s": 8, "Ag 4d": 1, "the rest": 82}}, "structure": {"cell": {"a": 9.92, "b": 7.361, "c": 6.255}, "sites": [["Ag", "8d", 0.1665, 0.0066, 0.0442], ["Bi", "4c", 0.0071, 0.25, 0.5778], ["F", "4c", 0.0036, 0.25, 0.9484], ["F", "4c", 0.1804, 0.25, 0.3489], ["F", "4c", 0.2797, 0.25, 0.8148], ["F", "8d", 0.0885, 0.5421, 0.6572]], "relaxed_in": "r²SCAN", "starting_structure": "a calculated one from the Alexandria database"}, "ground_state": {"method": "r²SCAN", "program": "our DFT code", "energy_above_hull_meV_per_atom": 21, "magnetic_order": "none"}, "notes_on_the_results": {"notes": ["The rest of the states lies in shells that aren't named, such as most elements' outer s, or in no orbital, as between the atoms. At the conduction-band bottom it is so large that the named shells are a poor description. Most metals' empty p shells aren't projected on, so their neighbours' counts and shares take in part of that weight.", "The remaining notes are on the crystal's structure and ground state.", "The ground state's band edges weren't searched for again with spin–orbit coupling, so its gap with that may be too wide."]}, "run_times": {"this_property": ["Our DFT code, r²SCAN single point with density of states (32 atoms, 48 k-points, 432-point k-mesh for the density of states): 79 s on 16 vCPUs (AMD EPYC)."]}}